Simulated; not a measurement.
{"formula": "Zr(PO4)F", "space_group": "C2/c", "property": "point defect", "of": {"defect": "Ta on Zr's site"}, "method": {"name": "HSE06 supercell at one k-point, with the atoms held where r²SCAN left them after a search in PBEsol, and corrected for its size", "program": "VASP 6.6.1, with our DFT code for the band gap and the permittivities, and pydefect 0.10.1 for the correction"}, "notes": ["Charges from +1 to −1 were calculated, in a supercell of 70 atoms whose images lie 10.7 Å apart. There, at one mean-value k-point, away from Γ, VASP relaxed eleven defect structures with PBEsol, and then, with r²SCAN, the best at each charge that the defect held. A relaxation stops, often at its first step in the second functional, once it is predicted to gain under 4 meV more in the first or 8 meV in the second, and that gain is counted. One that runs out of steps may have up to 50 meV left. The size correction (after Kumagai and Oba) uses a static permittivity of 7.9 to 10.6 by axis.", "Where Ta has a partly filled d or f shell, its levels are less sure, since its structures and spins come from semilocal functionals, and a hybrid too can misplace such a shell.", "Each charge's spin was chosen at a k-point that splits degenerate levels, and in PBEsol unless another came close there, so a higher one may be the true one. Only the nearest neighbours are listed, so longer bonds may be left out.", "Spin–orbit coupling is left out, though it is strong in the 5d shell of Ta, so any level or spin that involves that shell is less sure.", "The remaining notes are on the crystal's structure and ground state.", "The gap in r²SCAN is typically 20 to 30% too narrow, by our tests."], "caution": "Some of these results are doubtful; see the notes after them.", "structure": {"cell": {"a": 7.717, "b": 7.373, "c": 7.715, "beta": 117.81}, "sites": [["Zr", "4c", 0.25, 0.25, 0], ["P", "4e", 0, 0.1303, 0.25], ["O", "8f", 0.0978, 0.2494, 0.1585], ["O", "8f", 0.1553, 0.0084, 0.408], ["F", "4e", 0, 0.6632, 0.25]], "relaxed_in": "r²SCAN", "starting_structure": "a guess, made by putting other elements into another crystal's structure, and relaxing or resizing it with learned potentials"}, "values": {"host_band_gap_eV": 6.13, "stable_charges": [1, 0, -1], "transition_levels": [{"charges": "+1/0", "above_valence_band_eV": 4.4, "below_conduction_band_eV": 1.73}, {"charges": "0/-1", "above_valence_band_eV": 5.78, "below_conduction_band_eV": 0.35}]}, "ground_state": {"method": "r²SCAN", "program": "our DFT code", "energy_above_hull_meV_per_atom": 7, "magnetic_order": "none"}, "notes_on_the_results": {"notes": ["VASP then ran HSE06 on three of the defect's structures and on the perfect cell, with the atoms held. Those are the states that were stable in r²SCAN or might become so, with any other spin that lay lowest in PBEsol but that neither of the two could hold, and the hybrid hasn't tested any other charge. The valence-band top is the perfect cell's highest level, moved by r²SCAN's step from its k-point to the true top, and the gap of 6.1 eV is HSE06's by our DFT code.", "As the Fermi level rises through the gap, the defect's charge goes from +1 to 0, then −1. (+1/0) lies 4.40 eV above the valence-band top and 1.73 eV below the conduction-band bottom. (0/−1) lies 5.78 eV above the valence-band top and 0.35 eV below the conduction-band bottom.", "Counting from the valence-band top, the study from r²SCAN's energies, in the same gap, has (+1/0) at 4.57 eV; (0/−1) at 5.69 eV.", "At a charge of +1, it has 4 O at 1.93 to 1.96 Å and 2 F at 1.99 Å, where Zr had 4 O at 2.05 Å and 2 F at 2.09 Å. At a charge of 0, with one unpaired electron and 89% of the atoms' spin on one Ta, it has 4 O at 1.96 to 2.05 Å and 2 F at 2.08 Å, where Zr had 4 O at 2.05 Å and 2 F at 2.09 Å. At a charge of −1, with two unpaired electrons and 90% of the atoms' spin on one Ta, it has 4 O at 2.06 Å and 2 F at 2.12 Å, where Zr had 4 O at 2.05 Å and 2 F at 2.09 Å.", "At a charge of −1, HSE06 leaves a force of 0.8 eV/Å, net of any in the perfect cell, on an atom, so that state might gain up to some tenths of an eV by relaxing.", "In the study in r²SCAN, the last electron at a charge of −1 is bound hardly more deeply, if at all, than one that traps itself in the perfect crystal, which gains 0.76 eV with its self-interaction avoided. So it may belong or pass to the host, and that charge may not be stable. HSE06 often makes so wide a gap too narrow, by a few tenths of an eV or, in the widest, by over 2 eV, so levels may lie further from one edge or both than is given, and one just inside the true gap may be missed."], "on_the_method": {"known_error": "Twenty donors' levels were 0.13 eV from measured ones on average, but the eight deeper than 0.1 eV were 0.3 off and the worst 1.2."}}, "run_times": {"this_property": ["Our DFT code, r²SCAN single point (14 atoms, 45 k-points): 8 s on 4 vCPUs (Intel Xeon).", "Our DFT code, HSE06 single point with band energies (14 atoms, 45 k-points, bands at 5 k-points): 53 s on 16 vCPUs (Intel Xeon).", "Our DFT code, r²SCAN single point with band energies (14 atoms, 96 k-points, bands at 4 k-points): 11 s on 4 vCPUs (Intel Xeon).", "Our DFT code, r²SCAN DFPT Γ-point phonons, permittivity and Born charges with their ground state (14 atoms, 45 k-points, further k-points of its own for the field's response): 35 s on 16 vCPUs (Intel Xeon).", "pydefect, finite-size charge corrections, 13 runs: 2 to 3 s each on 4 vCPUs, summing to 27 s.", "Its runs, timed or not, include those on the perfect crystal, and the semilocal search for the defect's structures."]}}